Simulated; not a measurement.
{"material": "amorphous GaNdO₃ on 4H-SiC", "family": "amorphous insulators on GaN and silicon carbide", "design": {"channel": "4H-SiC", "host": "Nd", "guest": "Ga", "share": 0.5, "nitrogen": 0}, "what": "one cell of amorphous GaNdO₃", "formula": "Ga21Nd21O63", "method": "Quenched from the melt with the learned potential PET-MAD, which also gave the vibrations, and relaxed with its cell in r²SCAN (our DFT code). The gap with vibrations is from one snapshot, so its difference from the gap at rest is noisy. A gap is at Γ. It passes over one filled level for every 20 anions, and up to as many empty ones that are spread over fewer than ten atoms. The optical permittivity is from r²SCAN in VASP.", "check_against_measurements": {"summary": "Barriers for holes were compared with 18 photoemission values from three groups, mostly of simple oxides on GaN. A change of insulator within one group's values was 0.63 eV off, against 1.03 eV for predicting no change, but among the metal oxides alone it was hardly better than predicting no change. Barriers for electrons failed the same check (1.6 eV off, no better than no change), and oxynitrides, the interface's own dipole and the other properties are unchecked.", "properties": {"barrier for holes": {"bar": "missed, with an error in a change of 0.63 eV, where 0.5 was allowed and predicting no change gives 1.03", "least_change_taken_as_resolved": "0.65 eV"}}, "failed": {"barrier for electrons": "an error in a change of 1.63 eV, against a bar of 0.50 and 1.60 for predicting no change"}}, "known_limit": "Against 12 measured cases on GaN and SiC, ten of this method's conduction edges were within about 0.8 eV, as often high as low. MgO's was about 3 eV too low, and that of an oxide of Al and Ti 1.5 eV too high. So a change in the barrier for electrons between insulators was no better than predicting none. Where our DFT code holds a lanthanide's 4f shell in the core, it uses pslibrary's PAW files with an added f projector. That projector was set by agreement with VASP, so a repeat in VASP isn't wholly independent.", "caveats": ["The learned potential treated Nd as La. DFT has Nd with its 4f shell in the core, so the edges leave out any 4f levels.", "By our own rule, a cell is partly crystallised if its cations' strongest Bragg peak is over half a perfect crystal's. Glassy ones have 0.15 to 0.4 of it, and some lie between.", "The hybrid's gaps of these glasses can miss those of real films by about 2 eV either way. Silica's is 9.9 eV against a measured 8.9 (Afanas'ev and Stesmans, 2000), and MgO's barriers on GaN are 2.3 eV for holes and 0.1 for electrons, against a measured 1.2 and 2.8 (Supardan and colleagues, 2019)."], "quench_ps": 13.8, "partly_crystallised": false, "density_g_cm3": 6.148, "optical_permittivity_zz": 3.855, "gap_ev": {"r2scan": 3.438, "hse06": 4.448, "dielectric_dependent_pbe0": 5.268, "dielectric_dependent_pbe0_with_vibrations": 5.135}, "cations": {"Ga": {"anions_around": 4.286, "median_bond_angstrom": 1.865}, "Nd": {"anions_around": 7.0, "median_bond_angstrom": 2.454}}, "largest_force_left_ev_angstrom": 0.051, "structure_from_learned_potential": {"lattice_angstrom": [[11.576, 0.0, 0.0], [0.0, 11.576, 0.0], [0.0, 0.0, 11.576]], "sites_fractional": [["O", 0.3499, 0.8268, 0.589], ["Nd", 0.3196, 0.9598, 0.4375], ["O", 0.1183, 0.9041, 0.5369], ["O", 0.1998, 0.1022, 0.7804], ["O", 0.1722, 0.9285, 0.9245], ["O", 0.5533, 0.8352, 0.0179], ["Ga", 0.3086, 0.7357, 0.2389], ["Ga", 0.6804, 0.1969, 0.1883], ["Nd", 0.3867, 0.1758, 0.1542], ["Ga", 0.9044, 0.8866, 0.1032], ["Ga", 0.7089, 0.7038, 0.7844], ["Ga", 0.8109, 0.4604, 0.7286], ["Ga", 0.4207, 0.7565, 0.9971], ["O", 0.5057, 0.0195, 0.5012], ["O", 0.0558, 0.4399, 0.066], ["O", 0.7017, 0.354, 0.2255], ["Ga", 0.0653, 0.8762, 0.3864], ["O", 0.2172, 0.1513, 0.2949], ["O", 0.9367, 0.7945, 0.357], ["Nd", 0.7952, 0.3382, 0.4065], ["O", 0.1786, 0.3472, 0.8939], ["O", 0.3847, 0.9409, 0.8111], ["Nd", 0.2869, 0.274, 0.719], ["Ga", 0.4327, 0.6077, 0.7747], ["O", 0.8077, 0.1554, 0.2797], ["O", 0.0154, 0.7754, 0.0716], ["O", 0.9274, 0.2674, 0.8839], ["O", 0.6579, 0.2389, 0.5279], ["O", 0.6335, 0.6532, 0.2591], ["Nd", 0.0624, 0.0942, 0.6004], ["Nd", 0.2173, 0.8394, 0.7446], ["Ga", 0.9474, 0.638, 0.3263], ["O", 0.4299, 0.2337, 0.3714], ["Nd", 0.6246, 0.0196, 0.976], ["O", 0.3025, 0.8191, 0.0961], ["O", 0.6112, 0.4781, 0.4296], ["O", 0.2174, 0.1393, 0.0238], ["O", 0.7176, 0.4836, 0.9982], ["Ga", 0.0423, 0.6135, 0.0734], ["O", 0.0861, 0.6042, 0.404], ["Nd", 0.0361, 0.4554, 0.5458], ["O", 0.4553, 0.6118, 0.0681], ["Nd", 0.7737, 0.1759, 0.6947], ["Nd", 0.6184, 0.8862, 0.3135], ["O", 0.75, 0.5964, 0.6776], ["Nd", 0.6896, 0.6772, 0.0678], ["O", 0.9876, 0.3802, 0.3684], ["Ga", 0.6781, 0.6202, 0.4078], ["O", 0.9187, 0.5848, 0.1789], ["O", 0.802, 0.7368, 0.9067], ["Ga", 0.0769, 0.108, 0.2294], ["O", 0.1877, 0.6218, 0.1498], ["O", 0.1985, 0.8296, 0.3195], ["Nd", 0.0265, 0.0882, 0.93], ["O", 0.4148, 0.568, 0.6228], ["O", 0.3426, 0.5964, 0.3174], ["O", 0.7685, 0.9481, 0.4491], ["O", 0.2697, 0.3588, 0.1345], ["O", 0.8902, 0.1589, 0.5221], ["O", 0.5759, 0.0763, 0.1901], ["Ga", 0.8728, 0.877, 0.8211], ["O", 0.983, 0.782, 0.7473], ["O", 0.6925, 0.362, 0.7679], ["O", 0.5533, 0.7093, 0.7916], ["O", 0.0248, 0.2186, 0.1265], ["O", 0.7656, 0.858, 0.1642], ["Ga", 0.0369, 0.3572, 0.8187], ["Nd", 0.2789, 0.5208, 0.9861], ["Ga", 0.1511, 0.8607, 0.0654], ["Nd", 0.1501, 0.4567, 0.2719], ["O", 0.1463, 0.6226, 0.6661], ["O", 0.6366, 0.0614, 0.7787], ["Ga", 0.0387, 0.6383, 0.785], ["Nd", 0.839, 0.7855, 0.5471], ["O", 0.933, 0.0223, 0.7496], ["Ga", 0.2766, 0.2452, 0.4206], ["O", 0.3356, 0.6978, 0.8679], ["Ga", 0.1506, 0.2937, 0.0497], ["O", 0.4506, 0.266, 0.6196], ["O", 0.8664, 0.96, 0.9628], ["O", 0.9576, 0.4963, 0.7863], ["Ga", 0.3053, 0.053, 0.901], ["Nd", 0.2788, 0.6482, 0.5037], ["O", 0.8356, 0.5901, 0.4315], ["Ga", 0.8557, 0.0649, 0.3981], ["O", 0.2287, 0.3907, 0.4594], ["O", 0.0483, 0.9779, 0.133], ["O", 0.0891, 0.3038, 0.6759], ["O", 0.2513, 0.1442, 0.5403], ["O", 0.4289, 0.457, 0.834], ["O", 0.4419, 0.1299, 0.956], ["Nd", 0.5641, 0.4281, 0.6145], ["O", 0.4243, 0.8363, 0.3107], ["O", 0.6499, 0.7539, 0.4865], ["O", 0.1082, 0.6248, 0.9239], ["Nd", 0.8608, 0.3693, 0.0797], ["Nd", 0.5068, 0.4814, 0.244], ["Ga", 0.5152, 0.1782, 0.4989], ["O", 0.8539, 0.3801, 0.6007], ["O", 0.7438, 0.8501, 0.7182], ["O", 0.4951, 0.3345, 0.1151], ["Nd", 0.5354, 0.909, 0.6783], ["O", 0.0139, 0.0324, 0.3601], ["O", 0.7158, 0.207, 0.0297], ["Nd", 0.5804, 0.3486, 0.9416]]}, "structure_after_r2scan": {"lattice_angstrom": [[11.445, 0.075, -0.387], [0.075, 11.323, -0.088], [-0.387, -0.088, 11.481]], "sites_fractional": [["O", 0.3313, 0.8408, 0.5964], ["Nd", 0.3329, 0.9705, 0.4405], ["O", 0.0618, 0.8942, 0.5443], ["O", 0.1869, 0.0971, 0.7788], ["O", 0.1405, 0.91, 0.906], ["O", 0.5493, 0.8306, 0.0297], ["Ga", 0.3101, 0.7473, 0.2387], ["Ga", 0.662, 0.216, 0.186], ["Nd", 0.3895, 0.1607, 0.1664], ["Ga", 0.9141, 0.8672, 0.1329], ["Ga", 0.6979, 0.6988, 0.7804], ["Ga", 0.8095, 0.4468, 0.7413], ["Ga", 0.4049, 0.8125, 0.962], ["O", 0.5151, 0.0166, 0.5286], ["O", 0.0586, 0.4361, 0.0791], ["O", 0.7035, 0.3821, 0.2358], ["Ga", 0.0636, 0.8806, 0.3833], ["O", 0.2264, 0.1416, 0.2914], ["O", 0.95, 0.8041, 0.295], ["Nd", 0.7904, 0.3424, 0.4201], ["O", 0.1802, 0.3486, 0.9015], ["O", 0.3785, 0.934, 0.8528], ["Nd", 0.3069, 0.2786, 0.7388], ["Ga", 0.4232, 0.6099, 0.7713], ["O", 0.8031, 0.1796, 0.279], ["O", 0.0019, 0.7635, 0.0489], ["O", 0.9369, 0.2356, 0.8249], ["O", 0.6594, 0.2442, 0.5371], ["O", 0.6386, 0.6574, 0.2616], ["Nd", 0.0606, 0.1052, 0.6102], ["Nd", 0.1833, 0.8347, 0.7315], ["Ga", 0.945, 0.6396, 0.3187], ["O", 0.4269, 0.2069, 0.3733], ["Nd", 0.6697, 0.0032, 0.0036], ["O", 0.2994, 0.821, 0.0865], ["O", 0.6233, 0.485, 0.4398], ["O", 0.2236, 0.1254, 0.0298], ["O", 0.7385, 0.4764, 0.9957], ["Ga", 0.0391, 0.6044, 0.0657], ["O", 0.0915, 0.6134, 0.3994], ["Nd", 0.0421, 0.4639, 0.5348], ["O", 0.4951, 0.5447, 0.0578], ["Nd", 0.7707, 0.1604, 0.7052], ["Nd", 0.6234, 0.8774, 0.3002], ["O", 0.7165, 0.5714, 0.6902], ["Nd", 0.6845, 0.6624, 0.0658], ["O", 0.9708, 0.404, 0.3432], ["Ga", 0.6859, 0.6304, 0.4177], ["O", 0.909, 0.587, 0.1682], ["O", 0.7875, 0.7384, 0.9106], ["Ga", 0.0847, 0.1006, 0.2214], ["O", 0.1902, 0.6314, 0.1513], ["O", 0.209, 0.826, 0.3496], ["Nd", 0.0236, 0.077, 0.929], ["O", 0.4142, 0.5726, 0.6167], ["O", 0.3531, 0.6049, 0.3194], ["O", 0.7812, 0.9524, 0.4253], ["O", 0.2843, 0.3583, 0.1426], ["O", 0.8879, 0.1677, 0.5237], ["O", 0.5811, 0.0678, 0.1861], ["Ga", 0.8672, 0.866, 0.8308], ["O", 0.9691, 0.7645, 0.7482], ["O", 0.6911, 0.3442, 0.7724], ["O", 0.5411, 0.719, 0.7951], ["O", 0.0293, 0.2113, 0.1124], ["O", 0.7583, 0.8641, 0.1479], ["Ga", 0.0433, 0.348, 0.8045], ["Nd", 0.2936, 0.5227, 0.9903], ["Ga", 0.1421, 0.8412, 0.0461], ["Nd", 0.1595, 0.4671, 0.2696], ["O", 0.138, 0.6233, 0.6616], ["O", 0.6412, 0.0477, 0.8022], ["Ga", 0.0387, 0.6234, 0.7866], ["Nd", 0.849, 0.8147, 0.5559], ["O", 0.9239, 0.0012, 0.7407], ["Ga", 0.2776, 0.2405, 0.4283], ["O", 0.3266, 0.696, 0.8658], ["Ga", 0.1581, 0.2932, 0.0522], ["O", 0.438, 0.2758, 0.6047], ["O", 0.8688, 0.9594, 0.9699], ["O", 0.9545, 0.4879, 0.8101], ["Ga", 0.3025, 0.0719, 0.8982], ["Nd", 0.2766, 0.6617, 0.4965], ["O", 0.8518, 0.6251, 0.4435], ["Ga", 0.8617, 0.078, 0.3888], ["O", 0.2242, 0.3896, 0.448], ["O", 0.0584, 0.9618, 0.1351], ["O", 0.1113, 0.319, 0.666], ["O", 0.2435, 0.134, 0.539], ["O", 0.4198, 0.454, 0.8256], ["O", 0.4106, 0.1922, 0.8997], ["Nd", 0.5642, 0.4315, 0.6166], ["O", 0.4239, 0.8585, 0.3004], ["O", 0.653, 0.7701, 0.4857], ["O", 0.1192, 0.6179, 0.9261], ["Nd", 0.8669, 0.3708, 0.1234], ["Nd", 0.5143, 0.4793, 0.2465], ["Ga", 0.5195, 0.1759, 0.5094], ["O", 0.8676, 0.4023, 0.602], ["O", 0.7352, 0.8426, 0.7122], ["O", 0.5182, 0.2998, 0.1381], ["Nd", 0.5304, 0.9106, 0.6998], ["O", 0.0194, 0.0432, 0.3555], ["O", 0.7206, 0.2109, 0.0371], ["Nd", 0.5821, 0.3595, 0.9522]]}, "run_times": ["r²SCAN and HSE06 on the channel's crystal in our DFT code (8 atoms): 8 s on 16 vCPUs (Intel Xeon).", "melt, quench and vibrations of the glass with PET-MAD, 6 runs (105 atoms): 993 to 2,172 s each on 4 vCPUs (AMD EPYC, Intel Xeon).", "r²SCAN relaxation of the glass in our DFT code, 6 runs (105 atoms): 308 to 794 s each on 16 vCPUs (AMD EPYC, Intel Xeon).", "levels of the glass in our DFT code, once with HSE06 and twice with dielectric-dependent PBE0, 6 runs (105 atoms): 303 to 572 s each on 16 vCPUs (AMD EPYC, Intel Xeon).", "melt and quench of the insulator on the channel with PET-MAD, 10 runs (280 atoms): 1,232 to 1,582 s each on 16 vCPUs (AMD EPYC).", "r²SCAN relaxation of the stack in our DFT code, 10 runs (376 atoms): 237 to 1,007 s each on 16 vCPUs (Intel Xeon)."]}